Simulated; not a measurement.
{"material": "Ni2TaAl", "structure_type": "Heusler", "space_group": "Fm-3m (225)", "method": "Plane-wave PAW DFT, on a perfect, fully ordered crystal. r²SCAN, PBEsol and RPBE each relaxed it at 0 K within its space group, and searched its primitive cell for a lower electronic or magnetic state. Each keeps its own lattice. The main method is r²SCAN, whose lattice and moments any further method takes, with no such search. Spin–orbit coupling is left out unless it's named. Each film or square line is a flawless single crystal at 295 K, with the bulk's bands, and with walls that are assumed to scatter every electron diffusely. Grain boundaries, liners, surface states and confinement are left out, so the narrowest widths only show that model's limit. It's solved in the relaxation-time approximation, in which each state takes the transport time of the nearest patch of the Fermi surface in the bulk's full Boltzmann solution for scattering by phonons. A mean is over 192 evenly spread orientations, as for long grains in series.", "lab_check": "This model passed its lab check on elemental metals' films. With diffuse faces the main method differed from 16 measured rises in resistivity of thin single-crystal films, of 6 elemental metals and nearly all from one laboratory, by 39% on average (12 too low), where our limit for passing is 50%, and gave about half of the one magnet's. It differed from 12 less certain values by a factor of 1.5 on average. An earlier study of this model missed a stricter limit on more films. Lines are unchecked. No compound has a firm check.", "conventional_cell_by_method": {"r²SCAN": {"a_A": 5.9359}, "PBEsol": {"a_A": 5.9203}, "RPBE": {"a_A": 6.0291}}, "primitive_cell_in_r²SCAN": {"vectors_A": [[0.0, 2.968, 2.968], [2.968, 0.0, 2.968], [2.968, 2.968, 0.0]], "fractional_sites": [["Ta", 0.5, 0.5, 0.5], ["Al", 0.0, 0.0, 0.0], ["Ni", 0.25, 0.25, 0.25], ["Ni", 0.75, 0.75, 0.75]]}, "doubts": ["Some of these results are doubtful; see the notes after them."], "largest_difference_from_a_fuller_solution_on_the_Cartesian_axes_at_5_to_20_nm_percent": {"RPBE": 0.6}, "widths_nm": [2, 3, 4, 5, 7, 10, 15, 20, 30, 50], "mean_resistivity_uohm_cm": {"RPBE": {"bulk": 62.0, "film": [95.1, 83.8, 78.1, 74.7, 70.8, 68.0, 65.9, 64.8, 63.9, 63.1], "line": [127.0, 105.0, 93.5, 86.8, 79.3, 73.8, 69.7, 67.7, 65.7, 64.2]}}, "least_and_most_of_the_orientations_tried_in_RPBE_uohm_cm": {"film": {"5 nm": [70.5, 78.3], "10 nm": [66.1, 69.6], "20 nm": [64.0, 65.6]}, "line": {"5 nm": [78.5, 89.3], "10 nm": [70.1, 75.0], "20 nm": [66.0, 68.3]}}, "by_top_face_in_RPBE_uohm_cm": {"(001), with the current along [110]": {"film": {"5 nm": 70.7, "10 nm": 66.2, "20 nm": 64.0}, "line": {"5 nm": 87.7, "10 nm": 74.0, "20 nm": 67.7}}, "(001), with the current at right angles to [110]": {"film": {"5 nm": 70.7, "10 nm": 66.2, "20 nm": 64.0}, "line": {"5 nm": 87.7, "10 nm": 74.0, "20 nm": 67.7}}, "(110), with the current along [1-10]": {"film": {"5 nm": 78.3, "10 nm": 69.6, "20 nm": 65.6}, "line": {"5 nm": 87.7, "10 nm": 74.0, "20 nm": 67.7}}, "(110), with the current at right angles to [1-10]": {"film": {"5 nm": 70.5, "10 nm": 66.1, "20 nm": 64.0}, "line": {"5 nm": 78.5, "10 nm": 70.1, "20 nm": 66.0}}, "(111), with the current along [10-1]": {"film": {"5 nm": 77.1, "10 nm": 69.0, "20 nm": 65.3}, "line": {"5 nm": 88.9, "10 nm": 74.8, "20 nm": 68.2}}, "(111), with the current at right angles to [10-1]": {"film": {"5 nm": 77.1, "10 nm": 69.0, "20 nm": 65.3}, "line": {"5 nm": 87.5, "10 nm": 74.1, "20 nm": 67.8}}}, "no_result": {"r²SCAN": "Its harmonic phonons have imaginary modes, of up to 2.4i meV, beside which the resistivity has no converged value. With any such modes left out, the bulk's mean came to 65.1 µΩ cm at 295 K, which may be far off.", "PBEsol": "Its harmonic phonons have imaginary modes, of up to 3.6i meV, beside which the resistivity has no converged value. With any such modes left out, the bulk's mean came to 69.6 µΩ cm at 295 K, which may be far off.", "r²SCAN with spin–orbit coupling": "Its harmonic phonons have imaginary modes, of up to 2.5i meV, beside which the resistivity has no converged value. With any such modes left out, the bulk's mean came to 67.1 µΩ cm at 295 K, which may be far off."}, "mean_resistivity_of_a_10_nm_line": {"over_copper's_in_the_same_functional": {"RPBE": 8.51}}, "mean_resistivity_of_a_5_nm_line": {"over_copper's_in_the_same_functional": {"RPBE": 5.63}}, "notes_on_the_results": {"doubts": ["Its lattice has imaginary harmonic phonons at 295 K in r²SCAN, PBEsol and r²SCAN with spin–orbit coupling, of up to 3.6i meV. Whether the real crystal keeps this structure wasn't calculated."]}, "run_times": ["r²SCAN relaxation of the crystal, with a search for lower electronic states, in the DFT code (4 atoms): 45 s on 32 vCPUs (AMD EPYC).", "PBEsol relaxation of the crystal, with a search for lower electronic states, in the DFT code (4 atoms): 27 s on 32 vCPUs (AMD EPYC).", "RPBE relaxation of the crystal, with a search for lower electronic states, in the DFT code (4 atoms): 29 s on 32 vCPUs (AMD EPYC).", "r²SCAN phonons and phonon-limited resistivity, in the DFT code (4 atoms): 287 s on 32 vCPUs (AMD EPYC).", "PBEsol phonons and phonon-limited resistivity, in the DFT code (4 atoms): 204 s on 32 vCPUs (AMD EPYC).", "RPBE phonons and phonon-limited resistivity, in the DFT code (4 atoms): 563 s on 32 vCPUs (AMD EPYC).", "r²SCAN with spin–orbit coupling phonons and phonon-limited resistivity, in the DFT code (4 atoms): 1,617 s on 32 vCPUs (AMD EPYC)."]}